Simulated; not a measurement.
{"film": "amorphous In–Zn oxide (In:Zn = 1:1)", "defect": "a proton", "series": "Protons in whole cells of amorphous In–Ga–Zn oxides, from film to film", "method": "Plane-wave PAW DFT in our DFT code, at the one k-point (¼, ¼, ¼) and at the film's own fixed lattice. r²SCAN found the structures, with the middle of a smooth cutoff at 330 eV in the searches and then at 540 eV. HSE06, DD-PBE0 and HISS are single points at those structures, at 510 eV. DD-PBE0 has 1/ε∞ = 0.248 of exact exchange, by the film's calculated ε∞, and HISS is a double range-separated hybrid. An even number of electrons was relaxed without spin, and then tested for a lower magnetic state in r²SCAN, but not in the hybrids. \"HSE06, relaxed\" has each structure converged again in HSE06. The search alone was at the k-point (½, ½, ½). A site is named by the metals about its O in the perfect film. The proton was relaxed from three starts on every O, and from more on the lower ones, with no anneal of the film. The hydride was relaxed in holes throughout the cell, and again about the lowest. A minimum or a hop wasn't kept if its atoms that move over 0.5 Å are 20 or more, and form a chain across the cell, and so join their own images. A glass can relax for good when it's disturbed. So at low or limiting minima the defect was undone and the film relaxed, and any gain of over 0.05 eV was added back there, and at each minimum that is nearer to that film than to the first. That test can miss a gain, so a low site may still owe some of its depth to one. It can also find a gain that a form hadn't taken, which puts that form too high. At −1, H was also searched throughout the cell as a hydroxyl beside two electrons that metals trap, mostly by drawing two metals together as the O between them made way. That search was at (¼, ¼, ¼), and passed over any form whose undoing left the glass itself lower. Each such form has its own correction for images. It had no hops, so how fast it arises is unknown. Hops between those minima were then tried in rounds, the likeliest to carry the flow first, by nudged elastic bands or from guessed saddles, and each saddle was converged and relaxed down both sides. It gets the lesser of their gains, and lies no lower than either. A converged elastic band also joins its own ends, at its top, and a low one that failed to was run longer, with twice the images. A band can step over a narrow saddle or a gain, or pass through a minimum or a hop that spans the cell, and so may join its ends too low. The search paired only minima whose O lie within 3.5 Å in the perfect film, and tried at most two hops between two O. But the film can shift two O together, so a last stage also allowed pairs whose O lie further apart, and any hop that was guessed to be low. It tried those that were likely to lower the way across, in up to six rounds. The long-range barrier is the top of the lowest way that was found from a site to its own periodic image, over the cell's lowest site, without the zero-point energy. The diffusivity D is that of one defect in equilibrium on the whole periodic network, as the mean of three axes. The search aims at the lowest way in any direction, so D is often that of one channel, which repeats from cell to cell. Rates are from harmonic transition-state theory with quantum modes and no thermal expansion, times Skodje and Truhlar's tunnelling factor for a parabolic barrier. A prefactor is one saddle's rate divided by exp(−barrier/kT), so it includes the zero-point energy, which the barrier leaves out. Every method's rate has r²SCAN's prefactor, in which any other mode within 15 cm⁻¹ of zero counts as 15. The modes are the whole cell's, at the search's settings. A site's share of the time includes its vibrations' free energy, and a rate from the lowest site counts only for that site's share. Only the sites and saddles that matter most were converged at 540 eV, and have their own hybrids and modes. The rest keep the search's energies, moved as those moved on average, though a hybrid can reorder them by a few tenths of an eV. A linear fit of ours, of the hybrids' energies to interatomic distances, then picked any further minima of charge +1 that a hybrid might put under the lowest, and up to three of those were converged too. One was passed over if it lay in another relaxed film, or if its own or a neighbour's undoing showed a gain in r²SCAN, or by that fit one of over half its depth in a hybrid. No value is the fit's. It also picked saddles to converge, where their assumed heights made a hybrid's way across seem too low or too high. A step's free energy is never taken as lower than that of either end. Where unconverged minima more than halved D in that way, the weightiest were converged too. A missed hop would make D too low, and a missed deeper site too high. A real film also has rarer and deeper sites than one cell, and other defects that trap, so fewer defects should move more slowly there. A formation energy has the Fermi level at the same method's conduction edge, with the atoms at rest, counts O from ½O₂ and H from ½H₂, and has Kumagai and Oba's correction for a charge's images, as the mean over the cell's converged structures at that charge. The level is the Fermi level at which the lowest forms that were found at the two charges tie, wherever they lie in the cell. It's counted from that edge, so one in the gap is negative. D at the edge is for the Fermi level at the conduction edge, if the proton freely becomes the cell's lowest hydride or, where that was searched, its lowest hydroxyl beside two trapped electrons, which are assumed not to move. It counts H's own three modes in each. A hydride can in fact hop, which may raise it by several decades where the (+1/−1) level is in the gap, while a lower form at −1 would lower it. In, Ga and Zn count as bonded to O within 2.65, 2.35 and 2.5 Å, and to H within 2.45, 2.2 and 2.25. A bond to O is broken or made if it passes that by 0.15 Å on both sides.", "film's_making": "The film is modelled by 7 cubic, periodic and stoichiometric cells of 162 atoms, with no surface and no hydrogen of their own. A learned potential cooled each from a melt, at 10 K/ps from 1,900 to 700 K, at no pressure. 5 more of this film's cells were dropped for beginning to crystallise. r²SCAN relaxed the cells to zero pressure, though a cube keeps a shear stress of about 1 GPa, and aged them: it put a vacancy (neutral, and +2) or a proton at each O, or a hydride beside each metal atom, relaxed, undid that and relaxed again, and kept any form that was over 0.04 eV lower with no O–O or metal–metal bond. A wider search can still find lower ones. A sputtered or ALD film isn't made so, and its structure may differ.", "known_errors": "In six cells of different compositions, r²SCAN's search went on with more starts at every O and about 70% more hops, but within its limits on which minima it pairs. That moved the barrier by at most 0.04 eV (3%), and D at 300 °C by at most 0.4 of a decade. An anneal by a learned potential, of 32 ps at up to 900 K, then led to a deeper site in two, by 0.12 and 0.18 eV (9 and 15% of the barrier, and about a decade in D), or in all six, by up to 0.5, if changes that span the cell count. In 14 cells the lowest site and the two weightiest saddles were converged again in a cell eight times as large, in r²SCAN at the lower cutoff and with no new search. The heights of 27 saddles moved by 0.12 eV (root mean square; 9% of the mean barrier), and by up to 0.3, while 1 didn't converge. None of those cells was of lowered density. Some of a site's depth in a hybrid may be a gain of the film's that r²SCAN lacks. The remaining tests were of single hops in such films. At the full cutoff and with opposite finite differences, 12 hops' r²SCAN prefactors moved by 0.08 of a decade (root mean square; 20%), but the harmonic approximation itself wasn't tested. At the same structures, 31 r²SCAN barriers differed in VASP by 0.05 eV (root mean square; 6%). Against the RPA at the same structures, 36 barriers of defects with H were on average 12% lower in r²SCAN, and 7 to 8% in HSE06 and DD-PBE0, while HISS's scattered by 12%. For 24 of bare vacancies, the root mean square difference was 5% in HSE06 and DD-PBE0, 10% in r²SCAN and 14% in HISS.", "lab_check": "For H⁺ in crystalline In₂O₃, HSE06's diffusivity at 450 °C was 6 times the measured one, within our bar of 30 times, but its activation energy was 44% (0.21 eV) too high, which misses our bar of 25%. In amorphous InGaZnO₄, HSE06's diffusivity (a geometric mean of eight cells) was off from four measured ones by a factor of 12 (from the logarithms' root mean square), within the bar of 30, being about 12 times too low at 100 °C and 19 times too high at 400. Its activation energy was 54% (0.44 eV) over the slope through those four, which misses the bar of 25%, and the other methods' were 46 to 68% over. The search was widened after the first comparison, in which HSE06 had a factor of 14 and 61%. The four are from one study, by way of a later paper's figure, of films rich in H whose ratio we took to be 1:1:1, and don't lie on one line: deuterium's slope up to 200 °C is 0.89 eV, and H's from 300 °C is 1.29. In crystalline ZnO, where we set no bar as measured slopes disagree, HSE06's diffusivity at 300 °C was about 85 times two measured ones, which traps may lower. Models of films' anneals and transistors' drift that were built on like calculations have missed their tests against measurements.", "cell": {"name": "cell 1", "atoms": "In36 Zn36 O90", "side_Å": 12.82, "film's_density_g/cm³": 6.32, "defects_per_cm³": "5e+20"}, "search": "408 relaxations and 378 tried hops (18 of them in the last stage) gave 350 minima and 268 saddles that were kept. Of those, 7 sites and 16 tops were converged at 540 eV and kept, which in r²SCAN at 300 °C have 90% of the defect's time and 80% of the resistance. The main ones are given.", "lowest_sites": [{"site": "O 133 (In2Zn2)", "hydrogen": [{"nearest_O_Å": 0.975, "next_O_Å": 1.99, "between_those_O_Å": 2.89, "nearest_O's_metals": "Zn at 2.00 Å (4 O), Zn at 2.04 Å (4 O), In at 2.35 Å (6 O)", "Bader_charge_e": 0.58}], "film's_change": {"furthest_move": "In by 1.32 Å", "move_over_0.5_Å": "2 In, 3 O and 2 Zn", "bonds_broken": "2 In–O and 1 Zn–O", "bonds_made": "4 In–O and 3 Zn–O"}, "over_the_lowest_eV": {"r²SCAN": 0.0, "HSE06": 0.0, "DD-PBE0": 0.0, "HISS": 0.0, "HSE06, relaxed": 0.0}, "share_of_the_defect's_time_in_r²SCAN": {"100 °C": "1%", "400 °C": "0%"}}, {"site": "O 153 (InZn2)", "hydrogen": [{"nearest_O_Å": 1.001, "next_O_Å": 1.65, "between_those_O_Å": 2.56, "nearest_O's_metals": "Zn at 1.99 Å (4 O), Zn at 1.99 Å (4 O), In at 2.16 Å (5 O)", "Bader_charge_e": 0.62}], "film's_change": {"furthest_move": "O by 0.58 Å", "move_over_0.5_Å": "2 O", "bonds_broken": "1 In–O", "bonds_made": "1 In–O"}, "over_the_lowest_eV": {"r²SCAN": 0.01, "HSE06": 0.1, "DD-PBE0": 0.1, "HISS": 0.17, "HSE06, relaxed": 0.06}, "share_of_the_defect's_time_in_r²SCAN": {"100 °C": "1%", "400 °C": "1%"}}, {"site": "O 136 (Zn4)", "hydrogen": [{"nearest_O_Å": 0.968, "next_O_Å": 2.67, "between_those_O_Å": 3.37, "nearest_O's_metals": "Zn at 2.00 Å (4 O), Zn at 2.06 Å (4 O), Zn at 2.16 Å (4 O)", "Bader_charge_e": 0.58}], "film's_change": {"furthest_move": "Zn by 1.36 Å", "move_over_0.5_Å": "2 Zn, 4 O and 1 In", "bonds_broken": "3 In–O and 4 Zn–O", "bonds_made": "1 In–O and 2 Zn–O"}, "over_the_lowest_eV": {"r²SCAN": 0.02, "HSE06": 0.21, "DD-PBE0": 0.2, "HISS": 0.37}, "share_of_the_defect's_time_in_r²SCAN": {"100 °C": "31%", "400 °C": "26%"}, "notes": ["Converging it again in HSE06 moved an atom by 0.7 Å, to another structure, so that has no value."]}, {"site": "O 84 (Zn3)", "hydrogen": [{"nearest_O_Å": 0.971, "next_O_Å": 2.35, "between_those_O_Å": 3.28, "nearest_O's_metals": "Zn at 2.08 Å (4 O), Zn at 2.08 Å (4 O), Zn at 2.22 Å (4 O)", "Bader_charge_e": 0.58}], "film's_change": {"furthest_move": "Zn by 0.98 Å", "move_over_0.5_Å": "1 Zn and 3 O", "bonds_broken": "2 In–O and 1 Zn–O", "bonds_made": "1 In–O and 1 Zn–O"}, "over_the_lowest_eV": {"r²SCAN": 0.02, "HSE06": 0.13, "DD-PBE0": 0.12, "HISS": 0.24}, "share_of_the_defect's_time_in_r²SCAN": {"100 °C": "58%", "400 °C": "52%"}, "notes": ["Converging it again in HSE06 moved an atom by 0.7 Å, to another structure, so that has no value."]}], "lowest_way_across_in_r²SCAN": {"steps": 26, "sites": "O 140 (InZn2), O 93 (In3Zn), O 158 (Zn4), O 136 (Zn4), O 153 (InZn2), O 150 (In3Zn), O 94 (In2Zn2), O 98 (In2Zn), O 138 (InZn3), O 91 (In2Zn), O 74 (In2Zn), O 140 (InZn2)"}, "limiting_steps": [{"step": "the film rearranges about the defect", "top": "a saddle", "sites": ["Zn4"], "H_moves_Å": 0.95, "film's_change": {"furthest_move": "O by 1.39 Å", "move_over_0.5_Å": "3 O and 2 Zn", "bonds_broken": "2 Zn–O", "bonds_made": "1 In–O and 1 Zn–O"}, "hydrogen": [{"nearest_O_Å": 1.06, "next_O_Å": 1.36, "between_those_O_Å": 2.42, "nearest_O's_metals": "Zn at 1.95 Å (4 O), Zn at 1.97 Å (3 O), Zn at 2.04 Å (4 O)", "Bader_charge_e": 0.61}], "atoms_within_3.5_Å_of_the_moving_H_xyz": "H 0.00 0.00 0.00; O 0.26 0.52 0.89; O -0.45 -0.78 -1.02; Zn -1.49 -0.27 1.30; Zn 2.10 0.36 0.25; Zn -0.37 2.45 0.68; In -0.11 0.85 -2.47; O 1.84 1.42 -1.45; In 1.08 -2.07 -1.72; O -0.88 2.51 -1.33; O 2.60 -1.44 -0.55; O -2.91 0.72 0.44; Zn -1.90 -1.62 -2.05; O -1.83 -2.07 1.89", "imaginary_wavenumber_cm⁻¹": 61, "over_the_lowest_site_eV": {"r²SCAN": 1.13, "HSE06": 1.2, "DD-PBE0": 1.2, "HISS": 1.35, "HSE06, relaxed": 1.19}, "prefactor_from_r²SCAN's_lowest_site_THz": {"100 °C": 860.0, "200 °C": 620.0, "300 °C": 490.0, "400 °C": 420.0}, "share_of_the_network's_resistance_in_r²SCAN": {"100 °C": "19%", "400 °C": "9%"}}, {"step": "the proton turns on its O", "top": "a saddle", "sites": ["InZn2"], "H_moves_Å": 2.67, "film's_change": {"furthest_move": "O by 0.72 Å", "move_over_0.5_Å": "1 O"}, "hydrogen": [{"nearest_O_Å": 0.963, "next_O_Å": 2.3, "between_those_O_Å": 3.03, "nearest_O's_metals": "Zn at 1.94 Å (4 O), In at 2.11 Å (5 O), Zn at 2.46 Å (4 O)", "Bader_charge_e": 0.55}], "atoms_within_3.5_Å_of_the_moving_H_xyz": "H 0.00 0.00 0.00; O -0.46 0.52 0.67; Zn 1.95 0.10 0.43; Zn -2.24 0.29 -0.05; O 1.54 -1.70 0.17; O -1.83 -1.40 -1.06; Zn -0.20 -2.49 -0.62; O 1.99 1.58 -0.70; In 0.07 1.29 2.56; O 0.07 0.50 -3.08; O 2.15 1.18 2.06", "imaginary_wavenumber_cm⁻¹": 622, "over_the_lowest_site_eV": {"r²SCAN": 1.13, "HSE06": 1.26, "DD-PBE0": 1.26, "HISS": 1.32, "HSE06, relaxed": 1.25}, "prefactor_from_r²SCAN's_lowest_site_THz": {"100 °C": 770.0, "200 °C": 680.0, "300 °C": 650.0, "400 °C": 630.0}, "share_of_the_network's_resistance_in_r²SCAN": {"100 °C": "8%", "400 °C": "13%"}}, {"step": "the proton turns on its O", "top": "a saddle", "sites": ["In2Zn"], "H_moves_Å": 2.42, "film's_change": {"furthest_move": "O by 0.47 Å"}, "hydrogen": [{"nearest_O_Å": 0.975, "next_O_Å": 2.08, "between_those_O_Å": 2.87, "nearest_O's_metals": "Zn at 2.14 Å (4 O), In at 2.33 Å (6 O), In at 2.36 Å (6 O)", "Bader_charge_e": 0.57}], "atoms_within_3.5_Å_of_the_moving_H_xyz": "H 0.00 0.00 0.00; O 0.93 0.27 -0.12; O -1.86 0.87 -0.30; In -0.32 1.17 -1.91; In 1.04 -0.78 1.96; O -0.96 -1.67 1.61; Zn -1.11 2.38 0.67; O -0.67 -0.73 -2.71; In -2.78 -0.69 0.83; Zn 2.71 1.44 -0.33; O 1.70 -2.59 0.96; O 0.24 0.74 3.24; O -0.41 3.14 -1.13; Zn -0.15 -3.40 0.75", "imaginary_wavenumber_cm⁻¹": 379, "over_the_lowest_site_eV": {"r²SCAN": 1.08, "HSE06": 1.14, "DD-PBE0": 1.14, "HISS": 1.17, "HSE06, relaxed": 1.13}, "prefactor_from_r²SCAN's_lowest_site_THz": {"100 °C": 690.0, "200 °C": 630.0, "300 °C": 600.0, "400 °C": 590.0}, "share_of_the_network's_resistance_in_r²SCAN": {"100 °C": "12%", "400 °C": "7%"}}, {"step": "the proton moves to another O", "top": "a saddle", "sites": ["In2Zn", "InZn3"], "H_moves_Å": 1.95, "film's_change": {"furthest_move": "Zn by 0.67 Å", "move_over_0.5_Å": "1 Zn", "bonds_broken": "1 Zn–O"}, "hydrogen": [{"nearest_O_Å": 1.173, "next_O_Å": 1.33, "between_those_O_Å": 2.51, "nearest_O's_metals": "Zn at 2.03 Å (4 O), Zn at 2.06 Å (4 O), Zn at 2.20 Å (4 O), In at 2.26 Å (6 O)", "Bader_charge_e": 0.6}], "atoms_within_3.5_Å_of_the_moving_H_xyz": "H 0.00 0.00 0.00; O -0.27 0.99 0.58; O 0.28 -1.09 -0.72; Zn -2.01 0.59 -0.39; Zn 1.07 0.18 2.12; Zn 2.13 -0.49 -1.13; O 2.38 0.45 0.55; O -1.10 1.22 -2.09; O -0.29 -1.13 2.40; In 1.47 2.31 0.00; In 0.33 -2.60 0.92; In -0.87 -0.88 -2.59; O -2.61 -1.03 -1.25; Zn -1.51 2.21 1.68; O 1.97 1.39 -2.12", "imaginary_wavenumber_cm⁻¹": 843, "over_the_lowest_site_eV": {"r²SCAN": 1.04, "HSE06": 1.15, "DD-PBE0": 1.16, "HISS": 1.3, "HSE06, relaxed": 1.14}, "prefactor_from_r²SCAN's_lowest_site_THz": {"100 °C": 6900.0, "200 °C": 2600.0, "300 °C": 1400.0, "400 °C": 940.0}, "share_of_the_network's_resistance_in_r²SCAN": {"100 °C": "1%", "400 °C": "5%"}, "sets_the_barrier_in": ["HISS"]}, {"step": "the proton moves to another O", "top": "a saddle", "sites": ["In2Zn", "In4"], "H_moves_Å": 1.17, "film's_change": {"furthest_move": "In by 0.51 Å", "move_over_0.5_Å": "1 In", "bonds_broken": "1 Zn–O"}, "hydrogen": [{"nearest_O_Å": 1.214, "next_O_Å": 1.25, "between_those_O_Å": 2.42, "nearest_O's_metals": "Zn at 2.01 Å (4 O), In at 2.05 Å (5 O), In at 2.16 Å (6 O)", "Bader_charge_e": 0.6}], "atoms_within_3.5_Å_of_the_moving_H_xyz": "H 0.00 0.00 0.00; O -0.12 0.06 -1.21; O 0.49 -0.29 1.11; In 1.37 -1.32 -0.96; In -0.81 1.06 2.12; Zn -0.46 2.02 -1.52; O -1.28 2.22 0.21; O 2.91 -0.06 -0.37; In 2.45 0.45 1.77; O -1.69 -2.35 -1.11; In -1.68 -0.56 -2.56; O -2.87 0.49 1.76; Zn -3.10 1.39 0.02; O 1.31 -3.17 -0.03; O 1.32 2.80 -1.57", "imaginary_wavenumber_cm⁻¹": 1044, "over_the_lowest_site_eV": {"r²SCAN": 1.08, "HSE06": 1.18, "DD-PBE0": 1.19, "HISS": 1.3, "HSE06, relaxed": 1.17}, "prefactor_from_r²SCAN's_lowest_site_THz": {"100 °C": 11000.0, "200 °C": 4000.0, "300 °C": 2200.0, "400 °C": 1500.0}, "share_of_the_network's_resistance_in_r²SCAN": {"100 °C": "1%", "400 °C": "4%"}, "sets_the_barrier_in": ["HSE06", "DD-PBE0", "HSE06, relaxed"]}, {"step": "the proton turns on its O", "top": "a saddle", "sites": ["InZn2"], "H_moves_Å": 2.64, "film's_change": {"furthest_move": "In by 0.95 Å", "move_over_0.5_Å": "2 In and 1 O", "bonds_broken": "3 In–O", "bonds_made": "3 In–O and 1 Zn–O"}, "hydrogen": [{"nearest_O_Å": 0.97, "next_O_Å": 2.27, "between_those_O_Å": 2.88, "nearest_O's_metals": "Zn at 1.99 Å (4 O), In at 2.06 Å (5 O)", "Bader_charge_e": 0.56}], "atoms_within_3.5_Å_of_the_moving_H_xyz": "H 0.00 0.00 0.00; O 0.24 0.74 -0.58; Zn -1.45 -1.22 -0.73; Zn 1.27 1.42 0.97; O 0.46 0.15 2.22; O -2.20 -0.23 0.68; O -0.36 -2.61 0.13; In 0.54 0.33 -2.58; In -1.62 0.24 2.57; O -1.61 -0.71 -2.58; O 3.03 0.76 0.47; Zn 1.18 -2.79 -1.06; O 0.98 -1.73 -2.74; Zn 2.92 -1.03 1.53", "imaginary_wavenumber_cm⁻¹": 365, "over_the_lowest_site_eV": {"r²SCAN": 1.1, "HSE06": 1.23, "DD-PBE0": 1.22, "HISS": 1.34, "HSE06, relaxed": 1.23}, "prefactor_from_r²SCAN's_lowest_site_THz": {"100 °C": 730.0, "200 °C": 640.0, "300 °C": 610.0, "400 °C": 590.0}, "share_of_the_network's_resistance_in_r²SCAN": {"100 °C": "3%", "400 °C": "0%"}, "sets_the_barrier_in": ["r²SCAN"]}], "long-range_barrier_eV": {"r²SCAN": 1.1, "HSE06": 1.18, "DD-PBE0": 1.19, "HISS": 1.3, "HSE06, relaxed": 1.17}, "its_range_across_methods": {"eV": 0.2, "percent_of_their_mean": 17}, "that_barrier_plus_the_lowest_site's_formation_energy_eV": {"r²SCAN": -0.22, "HSE06": -0.05, "DD-PBE0": 0.25, "HISS": 0.36, "HSE06, relaxed": -0.01}, "level_(+1/−1)_between_the_lowest_forms,_with_H⁻_alone_at_−1,_from_the_conduction_edge_eV": {"r²SCAN": 1.17, "HSE06": 1.07, "DD-PBE0": 0.77, "HISS": 0.72, "HSE06, relaxed": 1.01}, "that_level_with_the_lower_of_H⁻_and_a_hydroxyl_beside_two_trapped_electrons_eV": {"r²SCAN": 0.57, "HSE06": 0.41, "DD-PBE0": 0.1, "HISS": 0.06, "HSE06, relaxed": 0.37}, "methods_agree_on_that_one's_sign": true, "note_on_it": "In r²SCAN it rests on a shallow trap, whose electrons the band may take in a larger cell.", "diffusivity": {"100 °C": {"log10_of_D_in_cm²/s": {"r²SCAN": -16.2, "HSE06": -15.9, "DD-PBE0": -15.9, "HISS": -16.8, "HSE06, relaxed": -16.0}, "range_in_decades": 0.9, "log10_of_D_at_the_edge": "the same", "proton's_over_deuteron's_in_r²SCAN": 1.8}, "200 °C": {"log10_of_D_in_cm²/s": {"r²SCAN": -13.2, "HSE06": -12.9, "DD-PBE0": -13.0, "HISS": -13.6, "HSE06, relaxed": -13.0}, "range_in_decades": 0.6, "log10_of_D_at_the_edge": "the same", "proton's_over_deuteron's_in_r²SCAN": 1.6}, "300 °C": {"log10_of_D_in_cm²/s": {"r²SCAN": -11.2, "HSE06, relaxed": -11.1}, "range_in_decades": 0.4, "log10_of_D_at_the_edge": "the same", "proton's_over_deuteron's_in_r²SCAN": 1.6}, "400 °C": {"log10_of_D_in_cm²/s": {"r²SCAN": -9.8, "HSE06": -9.7, "DD-PBE0": -9.7, "HISS": -10.0, "HSE06, relaxed": -9.7}, "range_in_decades": 0.3, "log10_of_D_at_the_edge": "the same", "proton's_over_deuteron's_in_r²SCAN": 1.5}}, "Arrhenius_fit_of_D": {"activation_energy_eV": {"r²SCAN": 1.06, "HSE06": 1.03, "DD-PBE0": 1.04, "HISS": 1.14, "HSE06, relaxed": 1.04}, "log10_of_D0_in_cm²/s": {"r²SCAN": -1.9, "HSE06": -2.0, "DD-PBE0": -1.9, "HISS": -1.4, "HSE06, relaxed": -2.0}}, "notes": ["The defect was undone at 66 minima of charge +1, and the film gained under 0.05 eV at each.", "The last stage ended with some hops still worth trying.", "At 2 of the converged sites and tops the run in relaxed HSE06 failed or moved away, so the HSE06 single point stands in, plus the others' mean change on relaxing."], "run_times": ["rough r²SCAN relaxations of a search, in our DFT code, 57 runs (162 atoms): 8 to 21 s each on one H200.", "rough r²SCAN searches for saddles, from guesses or nudged elastic bands, with their descents, in our DFT code, 113 runs (163 atoms): 26 to 142 s each on one H200.", "rough r²SCAN searches for saddles, from guesses or nudged elastic bands, with their descents, in our DFT code, 7 runs (163 atoms): 47 to 86 s each on one H100.", "rough r²SCAN relaxations of a search, in our DFT code (162 atoms): 11 s on one H100.", "rough r²SCAN searches for saddles, from guesses or nudged elastic bands, with their descents, in our DFT code, 18 runs (163 atoms): 104 to 1,327 s each on 8 vCPUs (AMD EPYC, Intel Xeon).", "rough r²SCAN relaxations of a search, in our DFT code, 14 runs (162 atoms): 51 to 249 s each on 8 vCPUs (AMD EPYC, Intel Xeon).", "r²SCAN relaxation and single point, in our DFT code, 7 runs (163 atoms): 12 to 24 s each on one H200.", "single points in HSE06, DD-PBE0, HISS, with the search for lower states, in our DFT code, 18 runs (163 atoms): 35 to 57 s each on one H200.", "HSE06 relaxation and single point, in our DFT code, 7 runs (163 atoms): 23 to 33 s each on one H200.", "the whole cell's rough r²SCAN force constants, by finite differences, in our DFT code, 18 runs (163 atoms): 113 to 168 s each on one H200.", "r²SCAN saddle search and single point, in our DFT code, 12 runs (163 atoms): 13 to 23 s each on one H200.", "HSE06 saddle search and single point, in our DFT code, 12 runs (163 atoms): 28 to 41 s each on one H200.", "the whole cell's rough r²SCAN force constants, by finite differences, in our DFT code, 5 runs (163 atoms): 130 to 184 s each on one H100.", "single points in HSE06, DD-PBE0, HISS, with the search for lower states, in our DFT code, 5 runs (163 atoms): 40 to 49 s each on one H100.", "the molecule H₂ in each method, in our DFT code (2 atoms): 56 s on one H200.", "r²SCAN saddle search and single point, in our DFT code, 4 runs (163 atoms): 200 to 217 s each on 8 vCPUs (AMD EPYC).", "HSE06 saddle search and single point, in our DFT code, 4 runs (163 atoms): 32 to 48 s each on one H100."]}